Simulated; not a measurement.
{"formula": "Na2BiNpO6", "space_group": "P2_1/c", "property": "band gap", "method": {"name": "HSE06, without phonons or spin–orbit coupling, but for the values that name the coupling", "program": "dft", "known_error": "In our three tests on gaps that end in an empty f level, HSE06 without spin–orbit coupling lay 0 to 1.1 eV above the measured optical gap."}, "notes": ["The change that spin–orbit coupling makes to the gap is from HSE06 made self-consistent with it."], "structure": {"cell": {"a": 5.747, "b": 5.928, "c": 10.061, "beta": 124.75}, "sites": [["Na", "4e", 0.2384, 0.0449, 0.7472], ["Bi", "2a", 0, 0, 0], ["Np", "2d", 0.5, 0, 0.5], ["O", "4e", 0.1583, 0.1775, 0.4471], ["O", "4e", 0.2666, 0.7154, 0.4372], ["O", "4e", 0.379, 0.0481, 0.2693]], "relaxed_in": "r²SCAN", "starting_structure": "a calculated one from the Alexandria database"}, "values": {"band_gap_eV": 1.84, "gap_type": "direct", "valence_top_at": "Γ", "conduction_bottom_at": "Γ", "least_direct_gap_eV": 1.84, "band_gap_with_spin_orbit_eV": 1.38, "least_direct_gap_with_spin_orbit_eV": 1.38}, "ground_state": {"method": "r²SCAN", "program": "dft", "energy_above_hull_meV_per_atom": 59, "band_gap_eV": 0.5, "band_gap_with_spin_orbit_eV": 0.36, "magnetic_order": "none"}, "notes_on_the_results": {"notes": ["The coupling changes the ground state's gap by at most a third, and on average narrows its direct gaps by under a third of the least one, so the bands are taken not to be inverted by it."]}, "run_times": {"this_property": ["HSE06 single point with band energies, 3 runs (20 atoms, bands at 6 k-points): from 64 s (18 k-points) to 4.2 min (60 k-points) on 16 vCPUs (AMD EPYC), summing to 7.2 min.", "HSE06+SOC single point (20 atoms, 36 k-points): 11 min on 16 vCPUs (AMD EPYC).", "Together these used 4.9 vCPU-hours."]}}